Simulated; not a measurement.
{"formula": "AgCdInSe3", "space_group": "Cm", "property": "Seebeck coefficient against doping and temperature", "of": {"carriers": "electrons"}, "method": {"name": "Boltzmann equation at a constant relaxation time, on HSE06's bands with spin–orbit coupling, as our own script fitted them to its levels and r²SCAN's", "program": "The DFT code and BoltzTraP2 26.3.1", "known_error": "In our tests on 16 doped crystals with gaps under 1 eV in r²SCAN, it missed 66 measured coefficients by 20 μV/K in the median, and nine in ten by under 70."}, "notes": ["BoltzTraP2 interpolated the bands from 389 k-points that symmetry leaves distinct, and misses further points near the edges by about 1 meV.", "Each mass is that of one parabolic band with as many electrons and the same conductivity or Seebeck coefficient. Those are of the electrons alone, and count the undoped crystal's own among them.", "The values without an axis are for grains of all orientations side by side. In so low a symmetry the axes are the conductivity's principal ones, which are found anew at each doping and temperature.", "While one sign of carrier conducts, the coefficient depends on how the relaxation time changes with energy, and not on its length. The second set of values has scattering in proportion to the density of states, which in doped crystals missed measurements by more, nearly always falling short, and sometimes had the wrong sign.", "The highest power factor is sought among the dopings of 10¹⁷ to 10²¹ per cm³ that give the coefficient the carriers' own sign, and leave the Fermi level within 0.5 eV of the gap.", "Doping only moves the Fermi level in the static crystal's bands, which is crude at 10²¹ per cm³. Phonon drag and polarons are left out, and whether the crystal can be so doped or so heated isn't calculated.", "The remaining notes are on the crystal's structure and ground state.", "r²SCAN+rVV10 puts Cu's and Ag's filled d levels too high, so such a compound's gap is typically 0.6 to 1.1 eV too narrow, and can close."], "caution": "Some of these results are doubtful; see the notes after them.", "values": {"net_doping_per_cm3": [1e+18, 1e+19, 1e+20, 1e+21], "seebeck_coefficient_microvolt_per_K": {"300 K": [-202, -68, null, null], "600 K": [-293, -126, null, null], "900 K": [-327, -173, null, null]}, "seebeck_coefficient_with_scattering_by_density_of_states_microvolt_per_K": {"300 K": [-149, -33, null, null], "600 K": [-232, -72, null, null], "900 K": [-277, -108, null, null]}, "seebeck_coefficient_by_axis_microvolt_per_K": {"best conducting": {"300 K": [-201, -68, null, null], "600 K": [-293, -126, null, null], "900 K": [-304, -173, null, null]}, "second": {"300 K": [-202, -68, null, null], "600 K": [-294, -127, null, null], "900 K": [-337, -173, null, null]}, "third": {"300 K": [-202, -68, null, null], "600 K": [-294, -126, null, null], "900 K": [-344, -172, null, null]}}, "conductivity_over_relaxation_time_1e18_per_ohm_m_s": {"300 K": [0.26, 2.2, null, null], "600 K": [0.23, 2.1, null, null], "900 K": [0.23, 1.9, null, null]}, "conductivity_over_relaxation_time_by_axis_1e18_per_ohm_m_s": {"best conducting": {"300 K": [0.29, 2.4, null, null], "600 K": [0.25, 2.2, null, null], "900 K": [0.26, 2.1, null, null]}, "second": {"300 K": [0.26, 2.2, null, null], "600 K": [0.23, 2.0, null, null], "900 K": [0.23, 1.9, null, null]}, "third": {"300 K": [0.24, 2.1, null, null], "600 K": [0.22, 1.9, null, null], "900 K": [0.21, 1.8, null, null]}}, "undoped_seebeck_coefficient_microvolt_per_K": {"600 K": -387, "900 K": -262}, "undoped_seebeck_coefficient_with_scattering_by_density_of_states_microvolt_per_K": {"600 K": -573, "900 K": -375}, "undoped_seebeck_coefficient_by_axis_microvolt_per_K": {"best conducting": {"600 K": -155, "900 K": -93}, "second": {"600 K": -506, "900 K": -348}, "third": {"600 K": -638, "900 K": -442}}, "undoped_conductivity_over_relaxation_time_1e18_per_ohm_m_s": {"600 K": 0.0047, "900 K": 0.081}, "undoped_conductivity_over_relaxation_time_by_axis_1e18_per_ohm_m_s": {"best conducting": {"600 K": 0.0062, "900 K": 0.11}, "second": {"600 K": 0.0042, "900 K": 0.073}, "third": {"600 K": 0.0037, "900 K": 0.064}}, "undoped_carriers_of_each_sign_per_cm3": {"600 K": 1.7e+16, "900 K": 3.2e+17}, "fermi_level_above_the_conduction_band_bottom_eV": {"300 K": [0.02, 0.15, null, null], "600 K": [-0.04, 0.13, null, null], "900 K": [-0.11, 0.1, null, null]}, "conductivity_mass_in_electron_masses": {"300 K": [0.11, 0.13, null, null], "600 K": [0.12, 0.14, null, null], "900 K": [0.13, 0.15, null, null]}, "seebeck_mass_in_electron_masses": {"300 K": [0.097, 0.11, null, null], "600 K": [0.1, 0.11, null, null], "900 K": [0.11, 0.12, null, null]}, "highest_power_factor_over_relaxation_time_1e10_W_per_m_K2_s": {"300 K": 1.2, "600 K": 3.3, "900 K": 6.0}, "doping_at_that_power_factor_per_cm3": {"300 K": 3e+18, "600 K": 9e+18, "900 K": 2e+19}, "seebeck_coefficient_at_that_power_factor_microvolt_per_K": {"300 K": -132, "600 K": -133, "900 K": -134}, "gap_of_these_bands_eV": 0.71}, "structure": {"cell": {"a": 14.222, "b": 4.262, "c": 6.125, "beta": 115.62}, "sites": [["Ag", "2a", 0, 0, 0], ["Cd", "2a", 0.3344, 0, 0.3319], ["In", "2a", 0.6626, 0, 0.6458], ["Se", "2a", 0.1652, 0, 0.9042], ["Se", "2a", 0.4988, 0, 0.2459], ["Se", "2a", 0.831, 0, 0.5826]], "relaxed_in": "r²SCAN+rVV10", "starting_structure": "a calculated one, made by putting other elements into a structure from the Materials Project or the Crystallography Open Database and relaxing it with the learned potential PET-OMat"}, "ground_state": {"method": "r²SCAN+rVV10", "program": "dft", "energy_above_hull_meV_per_atom": 14, "magnetic_order": "none"}, "notes_on_the_results": {"notes": ["The bands are r²SCAN's, corrected by a fit to HSE06's own levels at 43 k-points. Near the edges the fit misses a point that is left out of it by about 2 meV, on average.", "The bands have a gap of 0.71 eV, against a gap of 0.20 eV in r²SCAN with spin–orbit coupling.", "Within 0.3 eV of their bottom, the conduction bands have minima at Γ (one valley).", "The undoped crystal's own electrons and holes change the coefficient by 10 μV/K or more up to 10¹⁸ per cm³ at 900 K, and the second set's often at heavier doping and lower temperature too. Those values hang on the gap, and on giving electrons and holes the same relaxation time.", "The undoped values hang on the gap, and the coefficient above all on the assumption that electrons and holes have the same relaxation time. At 600 K they hold only for a perfect crystal, since a real one's defects can outnumber so few carriers. At 300 K the gap is too wide for the sums to give them.", "A null Seebeck coefficient at one doping is where the Fermi level would lie over 0.5 eV beyond the gap, which wasn't calculated."]}, "run_times": {"this_property": ["r²SCAN single point, 2 runs (6 atoms): 9 s (60 k-points) and 12 s (243 k-points) on 4 vCPUs.", "r²SCAN single point with band energies, 3 runs (6 atoms, 135 k-points): from 10 s (bands at 5 k-points) to 32 s (bands at 205 k-points) on 4 vCPUs, summing to 61 s.", "r²SCAN+SOC single point with band energies, 8 runs (6 atoms, 120 k-points): from 11 s (bands at 10 k-points) to 35 s (bands at 113 k-points) on 16 vCPUs, summing to 2.8 min.", "Gaussian-process model of a hybrid's correction to the bands, 3 runs: 2 s each on 4 vCPUs (Intel Xeon), summing to 6 s.", "HSE06+SOC single point with band energies, 2 runs (6 atoms, 36 k-points, light settings): 1.7 min (bands at 12 k-points) and 3.8 min (bands at 18 k-points) on 16 vCPUs (AMD EPYC).", "BoltzTraP2, band interpolation and Boltzmann transport (6 atoms, 8 bands, 389 irreducible k-points): 20 s on 4 vCPUs (Intel Xeon).", "BoltzTraP2, band interpolation and search for valleys (6 atoms, 8 bands, 389 irreducible k-points): 18 s on 4 vCPUs (Intel Xeon).", "Together these used 2.3 vCPU-hours."]}}